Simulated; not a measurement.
{"title": "Selective deposition: binding and first reactions of RuCpEt(CO)₂ [dicarbonyl(cyclopentadienyl)(ethyl)ruthenium] on AlN(0001), with NH₂ on three in four of the top Al atoms and NH₃ on the rest", "notation": "A star marks what is bound to the surface. Cp is cyclopentadienyl, Et is ethyl and CO is carbonyl.", "series": [{"series": "Selective deposition: RuCpEt(CO)₂ [dicarbonyl(cyclopentadienyl)(ethyl)ruthenium] on each surface", "what_changes": "the surface"}, {"series": "Selective deposition: each precursor on AlN(0001), with NH₂ on three in four of the top Al atoms and NH₃ on the rest", "what_changes": "the precursor"}], "method": {"slab": "The slab was cut from the bulk crystal, with 4 bilayers, and H on three in four of the back's N atoms, which fills its bands. The lowest 2 bilayers and those H are held. The best arrangements from annealing with the learned potential PET-MAD-S were at most 0.01 eV lower in DFT. For this record DFT relaxed all but the 57 held atoms of the slab's 144 (Al₄₈N₆₀H₃₆), in a periodic cell of 10.75 by 10.75 Å at 120° (1.00 nm²) that is 32.5 Å high.", "dft": "Plane-wave PAW DFT, with a cutoff of 540 eV (around which the plane waves fade out), the Γ point alone, Gaussian smearing of 0.01 eV and a dipole correction. Each gas is one molecule in a box, at the same cutoff. Structures were converged on r²SCAN+rVV10's own forces, to 0.03 eV/Å unless a doubt says otherwise, by our optimiser, in which a learned potential only chooses the next point. Each energy is then a single point with a search for lower electronic states, magnetic ones included. The values in HSE06-D3(BJ), optB88-vdW, rev-vdW-DF2 and ωB97M-V are such single points on r²SCAN+rVV10's structures, and not those methods' own minima or saddles.", "search_for_poses": "Poses of the whole molecule were proposed by the learned potential PET-MAD-S 1.6.0 and another learned potential, from 240 starts and by brief heating. DFT relaxed 7 of the lowest. The bound state is the lowest that stayed whole, of those and of the reactions' own starts, and a lower one may exist.", "search_for_reactions": "The sorts of reaction were chosen by rule, from the molecule's groups and the face's sites. Each was searched with the potential PET-MAD (PET-MAD-S 1.6, learned from r²SCAN without spin), with D3(BJ) added, from many docked starts at a few sites of each kind and from the lowest poses, by climbing from half-made bonds and by driving them. A second search with a learned potential proposed further paths. DFT followed the likeliest paths of the likeliest sorts, going by their tops and by how firmly their products are held. A product is its own path's, and a lower one may lie at another site. A saddle has a negative curvature in DFT, and was followed down on both sides. No barrier was searched for between the gas, the bound state and a path's own start. A lower path, or another reaction altogether, may exist.", "warnings": "The optimiser's points go through the program's interface for dynamics, which can warn of a trajectory's energy whenever the search jumps to an unrelated structure. A real change of electronic state at a given structure shows against its single point, and is then listed as a doubt.", "states": "All of these are r²SCAN+rVV10's, unless a key names another method. An atom's number is its place in the cell, and a bonded neighbour is any atom within about 1.3 times the sum of the covalent radii, which at a saddle can be a mere contact. Energies count from the surface before the step, with any arriving gas far away. An imaginary wavenumber is from DFT's curvature along a direction that the optimiser's model gave, so its size is a lower limit. A slab's gap and edges are those of the whole thin slab at its k-points, surface states and underside included, so they aren't the material's own. Where a molecule has no bound empty level, its LUMO is a state of its box. The dipole is the whole cell's, and is positive where its positive end is on top. Lists of vibrations hold the other atoms still, and so can give a smaller imaginary one. Positions are those of the molecule and the atoms that hold it, with the vacuum along +z."}, "known_errors": ["This method's transition states missed our check against measurements: r²SCAN+rVV10 put 18 of 19, mostly of small molecules on silicon and metals, lower against the gas than experiments do, and was off by 0.38 eV on average (76% of their mean size, or 3.7 decades in a rate at 250 °C), and rev-vdW-DF2 by 0.30 eV (59%). A second check judged r²SCAN+rVV10's mean errors by pass marks that we fixed beforehand. Its measurements are mostly of small molecules, and its desorptions mostly of weakly bound ones, near 200 K. The 55 free-energy barriers to desorption from metals were 22% off, mostly too high, which passes, but is no better than guessing one value for all (rev-vdW-DF2 was 30% off, mostly too low, and misses). Without Au and Ag r²SCAN+rVV10's error is 32%, which would miss. The 31 on bare oxides and graphite were 18% off, which passes (rev-vdW-DF2 was 29% off, and misses). The 20 prefactors of desorption were 1.5 decades off, mostly too high, which only just passes, but is no better than guessing one value for all. The 16 free-energy barriers to a first reaction on metals were 26% off, mostly too low, which misses (rev-vdW-DF2 was 26% off, mostly too low, and misses). The 14 free-energy barriers to a layer's decomposition on metals were 51% off, mostly too high, which misses, and is no better than guessing one value for all (rev-vdW-DF2 was 50% off, and misses). The worst was four times too high, in a perfect layer that left its fragments no free site, and 3 more layers gave no value. The 10 chances that a precursor reacts at a collision were 4.2 decades off, too high in 8, which misses, and is no better than guessing one value for all (rev-vdW-DF2 was 4.0 decades off, too high in 8, and misses). About half of those references are our estimates from the dose that saturates a face, whereas the calculation is for its best site. The 12 chances that H₂ or CH₄ reacts at a collision with a metal were 1.6 decades off, too high in 12, which passes (rev-vdW-DF2 was 1.0 decades off, too high in 10, and passes). The 43 full layers' densities were 27% off, which misses. On metals the outcome was right for 42 of 43 molecules that react on heating, and 18 of 27 that leave whole, which misses. Another 5 of its slowest cases hadn't ended. No rate was checked for a precursor of Mo, Ru or Hf, on a native oxide, or for any precursor on a layer.", "In r²SCAN+rVV10, 39 bound states moved by 0.02 eV on average (1% of the binding), and by 0.2 eV at most. The tops of 34 fastest reactions moved by 0.11 eV (11% of the barrier): four were lower by 0.1 to 0.5 eV, and three were higher, the worst by 0.8 and 1.2 eV. Once a slower reaction's top fell by 0.5 eV, which made it the fastest. Both searches share their potentials and their rules for sites, so they can miss the same path.", "Outside the rates, energies are electronic ones, extrapolated to no smearing, with no zero-point, thermal or entropy terms and no spin–orbit coupling. They hold for this slab and coverage, and the slab's size wasn't varied for this case.", "The face is one ideal slab, without steps, defects or impurities other than any that its description names, and it carries one such molecule in each cell.", "These are calculated steps on ideal slabs, and no forecast of whether or where a film grows, even where the methods agree. A rule that we built on such steps called 22 of 50 published cases of selective deposition rightly (44%), where always saying “no selectivity” gets 25."], "doubts": ["Some of these results are doubtful; see the notes after them."], "binding": {"value": {"quantity": "adsorption energy, which is negative where it binds. With its sign turned it's the barrier to desorption, if none lies in the way of adsorption", "eV": {"r²SCAN+rVV10": -0.66, "HSE06-D3(BJ)": -0.65, "optB88-vdW": -0.75, "rev-vdW-DF2": -0.53, "ωB97M-V": -0.71}, "agreement": "The slab's 5 methods with dispersion agree on the sign, and span 0.22 eV, or 33% of r²SCAN+rVV10's value."}, "relaxed_poses_above_the_lowest_in_r²SCAN+rVV10_eV": "0.00, 0.01, 0.01, 0.02, 0.02, 0.41 (it reacted), 0.41 (it reacted). These are the relaxations' own energies, before any search for a lower magnetic state.", "held_by": "no bond or hydrogen bond, going by distances", "shortest_distances_Å": {"its O to the face's H": 2.48}, "states": {"the surface alone": {"bonded_neighbours_Å": {"H131": "N129 1.04", "H135": "N133 1.01"}, "bader_charges_e": {"H131": 0.47, "H135": 0.34}, "gap_eV": {"r²SCAN+rVV10": 2.89, "HSE06-D3(BJ)": 3.47}, "band_edges_from_the_vacuum_eV": {"r²SCAN+rVV10": {"highest_filled": -5.23, "lowest_empty": -2.34}, "HSE06-D3(BJ)": {"highest_filled": -5.87, "lowest_empty": -2.4}}, "dipole_e_Å": -0.85}, "the free molecule": {"bonded_neighbours_Å": {"Ru145": "8 C at 1.85 to 2.30", "H152": "C147 1.08", "O166": "C165 1.15"}, "bader_charges_e": {"Ru145": 0.85, "H152": 0.06, "O166": -1.2}, "homo_lumo_gap_eV": {"r²SCAN+rVV10": 4.11, "HSE06-D3(BJ)": 5.02}}, "the bound molecule": {"bonded_neighbours_Å": {"H131": "N129 1.04", "H135": "N133 1.01", "Ru145": "8 C at 1.84 to 2.30", "H152": "C147 1.08", "O166": "C165 1.16"}, "bader_charges_e": {"H131": 0.46, "H135": 0.36, "Ru145": 0.85, "H152": 0.09, "O166": -1.22, "sum over the atoms from the gas": -0.03}, "gap_eV": {"r²SCAN+rVV10": 2.81, "HSE06-D3(BJ)": 3.39}, "dipole_e_Å": -0.78}}, "vibrations": {"method": "r²SCAN+rVV10, harmonic, with imaginary wavenumbers written as negative", "moving_atoms": "C9H10O2Ru", "zero_point_energy_less_the_reactants_eV": 0.02, "wavenumbers_per_cm": [3243, 3234, 3222, 3190, 3178, 3094, 3060, 3055, 3008, 2993, 2044, 1975, 1492, 1491, 1467, 1460, 1449, 1399, 1377, 1375, 1292, 1267, 1199, 1130, 1096, 1077, 1048, 1029, 1027, 977, 961, 947, 927, 867, 855, 842, 829, 822, 709, 632, 617, 610, 596, 549, 527, 519, 490, 478, 355, 322, 306, 274, 272, 146, 135, 124, 99, 94, 93, 75, 55, 48, 40, 22, 14, 10]}, "positions_Å": "N129 4.53 7.67 16.88; H131 5.37 7.14 17.15; N133 1.66 9.34 16.93; H135 1.76 10.22 17.42; Ru145 4.59 8.80 20.87; C146 5.74 6.90 21.43; C147 5.27 6.74 20.08; C148 3.86 6.76 20.11; C149 3.44 6.92 21.47; C150 4.61 6.99 22.28; H151 6.77 6.91 21.74; H152 5.90 6.63 19.21; H153 3.20 6.66 19.26; H154 2.42 6.95 21.83; H155 4.63 7.14 23.34; C156 4.54 11.49 22.57; C157 4.58 9.97 22.68; H158 4.55 11.95 23.56; H159 3.64 11.84 22.06; H160 5.40 11.88 22.02; H161 3.71 9.62 23.23; H162 5.48 9.66 23.22; C163 5.93 9.93 20.25; O164 6.76 10.63 19.89; C165 3.31 9.93 20.18; O166 2.50 10.63 19.75"}, "reactions": [{"sort": "loss of its CO to the gas", "equation": "RuCpEt(CO)₂ → Ru(C₅H₅)Et(CO)* + CO", "reacting_bonds": {"where_the_path's_search_began": "at an NH₂ bonded to one Al", "bonds_to_form": ["Ru145–N110"], "bonds_to_break": ["Ru145–C165"]}, "outcome": "One saddle was found on the path.", "doubts": ["Some of these results are doubtful; see the notes after them."], "values": [{"quantity": "barrier, from the bound molecule to the highest saddle", "eV": {"r²SCAN+rVV10": 2.24, "HSE06-D3(BJ)": 2.18, "optB88-vdW": 2.09, "rev-vdW-DF2": 2.21, "ωB97M-V": 1.95}, "agreement": "The slab's 5 methods with dispersion span 0.29 eV, or 13% of r²SCAN+rVV10's value."}, {"quantity": "energy of the highest saddle, from the reactants apart", "eV": {"r²SCAN+rVV10": 1.59, "HSE06-D3(BJ)": 1.53, "optB88-vdW": 1.35, "rev-vdW-DF2": 1.68, "ωB97M-V": 1.24}, "agreement": "The slab's 5 methods with dispersion agree on the sign, and span 0.44 eV, or 28% of r²SCAN+rVV10's value."}, {"quantity": "reaction energy with all the products on the surface, from the reactants apart", "eV": {"r²SCAN+rVV10": 1.09, "HSE06-D3(BJ)": 0.96, "optB88-vdW": 0.86, "rev-vdW-DF2": 1.2, "ωB97M-V": 0.62}, "agreement": "The slab's 5 methods with dispersion agree on the sign, and span 0.58 eV, or 53% of r²SCAN+rVV10's value."}, {"quantity": "reaction energy with the by-product in the gas, from the reactants apart", "eV": {"r²SCAN+rVV10": 1.28, "HSE06-D3(BJ)": 1.16, "optB88-vdW": 1.11, "rev-vdW-DF2": 1.38, "ωB97M-V": 0.82}, "agreement": "The slab's 5 methods with dispersion agree on the sign, and span 0.56 eV, or 44% of r²SCAN+rVV10's value."}, {"quantity": "desorption energy of the by-product, which includes the surface's relaxation afterwards, with no barrier searched for", "eV": {"r²SCAN+rVV10": 0.19, "HSE06-D3(BJ)": 0.2, "optB88-vdW": 0.25, "rev-vdW-DF2": 0.18, "ωB97M-V": 0.2}, "agreement": "The slab's 5 methods with dispersion agree on the sign, and span 0.07 eV, or 37% of r²SCAN+rVV10's value."}], "states": [{"state": "the path's start", "is": "a minimum", "energy_eV": -0.62, "lengths_Å": {"Ru145–N110": 4.24, "Ru145–C165": 1.85}, "bonded_neighbours_Å": {"N110": "H112 1.01, H111 1.02, Al86 1.86", "Ru145": "8 C at 1.84 to 2.30", "C165": "O166 1.15, Ru145 1.85"}, "bader_charges_e": {"N110": -1.53, "Ru145": 0.85, "C165": 0.98, "sum over the atoms from the gas": -0.03}, "gap_eV": {"r²SCAN+rVV10": 2.86, "HSE06-D3(BJ)": 3.44}, "dipole_e_Å": -0.68}, {"state": "the saddle", "is": "a saddle", "energy_eV": 1.59, "lengths_Å": {"Ru145–N110": 3.21, "Ru145–C165": 2.85}, "angles_deg": {"C165–Ru145–N110": 65}, "imaginary_wavenumber_per_cm": 70, "bonded_neighbours_Å": {"N110": "H112 1.01, H111 1.02, Al86 1.89", "Ru145": "C163 1.82, C157 2.12, C150 2.13, C146 2.14, C149 2.30, C147 2.32, C148 2.36", "C165": "O166 1.13"}, "bader_charges_e": {"N110": -1.53, "Ru145": 0.79, "C165": 1.14}, "gap_eV": {"r²SCAN+rVV10": 2.04, "HSE06-D3(BJ)": 2.74}, "dipole_e_Å": -0.89}, {"state": "the path's end", "is": "a minimum", "energy_eV": 1.09, "lengths_Å": {"Ru145–N110": 2.44, "Ru145–C165": 5.23}, "bonded_neighbours_Å": {"N110": "H112 1.02, H111 1.03, Al86 1.97, Ru145 2.44", "Ru145": "C163 1.80, C157 2.13, C150 2.15, C146 2.17, C149 2.31, C147 2.34, C148 2.39, N110 2.44", "C165": "O166 1.13"}, "bader_charges_e": {"N110": -1.5, "Ru145": 0.79, "C165": 1.21}, "gap_eV": {"r²SCAN+rVV10": 1.66, "HSE06-D3(BJ)": 2.18}, "dipole_e_Å": -1.13}, {"state": "the surface after the step", "is": "a minimum", "lengths_Å": {"Ru145–N110": 2.44}, "bonded_neighbours_Å": {"N110": "H112 1.02, H111 1.03, Al86 1.97, Ru145 2.44", "Ru145": "C163 1.80, C157 2.13, C150 2.15, C146 2.17, C149 2.31, C147 2.34, C148 2.39, N110 2.44"}, "bader_charges_e": {"N110": -1.5, "Ru145": 0.79}, "gap_eV": {"r²SCAN+rVV10": 1.64, "HSE06-D3(BJ)": 2.16}, "band_edges_from_the_vacuum_eV": {"r²SCAN+rVV10": {"highest_filled": -4.5, "lowest_empty": -2.86}, "HSE06-D3(BJ)": {"highest_filled": -5.1, "lowest_empty": -2.94}}, "dipole_e_Å": -1.14}, {"state": "the leaving gas", "is": "a molecule of CO", "bonded_neighbours_Å": {"C165": "O166 1.13"}, "bader_charges_e": {"C165": 1.21}, "homo_lumo_gap_eV": {"r²SCAN+rVV10": 7.82, "HSE06-D3(BJ)": 9.19}}], "vibrations_at_its_top": {"method": "r²SCAN+rVV10, harmonic, with imaginary wavenumbers written as negative", "moving_atoms": "C9H10O2Ru", "zero_point_energy_less_the_reactants_eV": -0.08, "wavenumbers_per_cm": [3244, 3230, 3224, 3209, 3198, 3072, 3043, 3012, 2978, 2943, 2105, 1932, 1487, 1483, 1450, 1443, 1433, 1388, 1368, 1363, 1276, 1264, 1189, 1122, 1072, 1067, 1039, 1020, 1007, 974, 942, 928, 924, 868, 843, 831, 805, 784, 671, 628, 606, 582, 550, 520, 458, 402, 363, 303, 287, 272, 242, 209, 165, 146, 117, 113, 97, 80, 73, 55, 43, 38, 32, 24, 22, -85]}, "positions_Å": {"the saddle": "Al86 -0.90 7.75 15.08; N110 -0.87 7.68 16.96; H111 -0.05 8.22 17.25; H112 -1.65 8.18 17.38; Ru145 -0.99 6.86 20.07; C146 -1.82 5.27 21.24; C147 -2.87 5.50 20.30; C148 -3.31 6.83 20.50; C149 -2.61 7.41 21.60; C150 -1.65 6.45 22.05; H151 -1.28 4.35 21.37; H152 -3.23 4.81 19.55; H153 -4.05 7.33 19.90; H154 -2.76 8.40 22.00; H155 -1.00 6.55 22.91; C156 1.84 7.93 20.98; C157 0.43 8.34 20.57; H158 2.45 8.80 21.26; H159 2.36 7.41 20.18; H160 1.83 7.26 21.85; H161 0.49 8.93 19.64; H162 -0.01 8.98 21.34; C163 0.36 5.72 19.65; O164 1.16 4.87 19.55; C165 -2.07 9.41 19.45; O166 -2.44 10.31 20.04", "the surface after the step": "Al86 -0.89 7.74 15.13; N110 -0.90 7.80 17.10; H111 -0.06 8.37 17.23; H112 -1.66 8.46 17.29; Ru145 -0.97 7.11 19.44; C146 -1.90 5.89 20.97; C147 -2.92 5.94 19.98; C148 -3.32 7.30 19.86; C149 -2.59 8.08 20.78; C150 -1.68 7.22 21.47; H151 -1.41 5.00 21.32; H152 -3.34 5.10 19.44; H153 -4.07 7.67 19.19; H154 -2.68 9.15 20.91; H155 -1.02 7.49 22.28; C156 1.75 8.52 20.19; C157 0.30 8.78 19.83; H158 2.30 9.45 20.38; H159 2.29 7.97 19.41; H160 1.83 7.91 21.10; H161 0.25 9.45 18.97; H162 -0.17 9.32 20.65; C163 0.41 5.95 19.44; O164 1.23 5.13 19.60"}, "notes_on_the_results": {"doubts": ["Another proposed path, which might be lower, came to nothing in DFT. The path has a hump, at which no saddle was found."]}}, {"sort": "exchange of its Et with the face's N–H", "equation": "N–H* + RuCpEt(CO)₂ → N–Ru(C₅H₅)(CO)₂* + C₂H₆", "reacting_bonds": {"where_the_path's_search_began": "at an NH₃ bonded to one Al, with that group's own hydrogen", "bonds_to_form": ["H130–C157", "Ru145–N129"], "bonds_to_break": ["N129–H130", "Ru145–C157"]}, "outcome": "One saddle was found on the path.", "doubts": ["Some of these results are doubtful; see the notes after them."], "values": [{"quantity": "barrier, from the bound molecule to the highest saddle", "eV": {"r²SCAN+rVV10": 2.9, "HSE06-D3(BJ)": 2.98, "optB88-vdW": 2.82, "rev-vdW-DF2": 2.8, "ωB97M-V": 2.99}, "agreement": "The slab's 5 methods with dispersion span 0.19 eV, or 7% of r²SCAN+rVV10's value."}, {"quantity": "energy of the highest saddle, from the reactants apart", "eV": {"r²SCAN+rVV10": 2.24, "HSE06-D3(BJ)": 2.32, "optB88-vdW": 2.08, "rev-vdW-DF2": 2.27, "ωB97M-V": 2.28}, "agreement": "The slab's 5 methods with dispersion agree on the sign, and span 0.24 eV, or 11% of r²SCAN+rVV10's value."}, {"quantity": "reaction energy with all the products on the surface, from the reactants apart", "eV": {"r²SCAN+rVV10": 0.13, "HSE06-D3(BJ)": 0.13, "optB88-vdW": -0.06, "rev-vdW-DF2": 0.24, "ωB97M-V": 0.01}, "agreement": "The slab's 5 methods with dispersion disagree on the sign, and span 0.30 eV, or 231% of r²SCAN+rVV10's value."}, {"quantity": "reaction energy with the by-product in the gas, from the reactants apart", "eV": {"r²SCAN+rVV10": 0.46, "HSE06-D3(BJ)": 0.47, "optB88-vdW": 0.35, "rev-vdW-DF2": 0.54, "ωB97M-V": 0.36}, "agreement": "The slab's 5 methods with dispersion agree on the sign, and span 0.19 eV, or 41% of r²SCAN+rVV10's value."}, {"quantity": "desorption energy of the by-product, which includes the surface's relaxation afterwards, with no barrier searched for", "eV": {"r²SCAN+rVV10": 0.33, "HSE06-D3(BJ)": 0.34, "optB88-vdW": 0.41, "rev-vdW-DF2": 0.3, "ωB97M-V": 0.36}, "agreement": "The slab's 5 methods with dispersion agree on the sign, and span 0.11 eV, or 33% of r²SCAN+rVV10's value."}], "notes": ["Where two minima follow each other on the path, the saddle between them wasn't located. They can differ in conformation or in bonding."], "states": [{"state": "the saddle", "is": "a saddle", "energy_eV": 2.24, "lengths_Å": {"H130–C157": 1.3, "Ru145–N129": 3.61, "N129–H130": 1.7, "Ru145–C157": 2.35}, "angles_deg": {"N129–H130–C157": 156, "Ru145–C157–H130": 72, "H130–N129–Ru145": 30, "C157–Ru145–N129": 54}, "imaginary_wavenumber_per_cm": 973, "bonded_neighbours_Å": {"N129": "H132 1.03, H131 1.03, Al92 1.96", "H130": "C157 1.30", "Ru145": "8 C at 1.86 to 2.35", "C157": "H162 1.09, H161 1.10, H130 1.30, C156 1.52, Ru145 2.35"}, "bader_charges_e": {"N129": -1.5, "H130": 0.3, "Ru145": 0.9, "C157": -0.35}, "gap_eV": {"r²SCAN+rVV10": 1.48, "HSE06-D3(BJ)": 2.46}, "dipole_e_Å": -0.15}, {"state": "the path's end", "is": "a minimum", "energy_eV": 0.13, "lengths_Å": {"H130–C157": 1.09, "Ru145–N129": 2.25, "N129–H130": 5.05, "Ru145–C157": 4.86}, "bonded_neighbours_Å": {"N129": "H132 1.04, H131 1.04, Al92 2.03, Ru145 2.25", "H130": "C157 1.09", "Ru145": "C165 1.86, C163 1.87, C147 2.21, C148 2.21, C149 2.28, C146 2.28, C150 2.32, N129 2.25", "C157": "H130 1.09, H162 1.09, H161 1.09, C156 1.52"}, "bader_charges_e": {"N129": -1.45, "H130": 0.01, "Ru145": 0.96, "C157": 0.04}, "gap_eV": {"r²SCAN+rVV10": 2.23, "HSE06-D3(BJ)": 3.31}, "dipole_e_Å": -0.42}, {"state": "the surface after the step", "is": "a minimum", "lengths_Å": {"Ru145–N129": 2.24}, "bonded_neighbours_Å": {"N129": "H132 1.03, H131 1.04, Al92 2.02, Ru145 2.24", "Ru145": "C163 1.86, C165 1.87, C148 2.21, C147 2.21, C149 2.29, C146 2.29, C150 2.33, N129 2.24"}, "bader_charges_e": {"N129": -1.45, "Ru145": 0.96}, "gap_eV": {"r²SCAN+rVV10": 2.23, "HSE06-D3(BJ)": 3.31}, "band_edges_from_the_vacuum_eV": {"r²SCAN+rVV10": {"highest_filled": -4.24, "lowest_empty": -2.01}, "HSE06-D3(BJ)": {"highest_filled": -4.83, "lowest_empty": -1.52}}, "dipole_e_Å": -0.39}], "notes_on_the_results": {"doubts": ["Another proposed path, which might be lower, came to nothing in DFT. It reacted in another way first."]}}], "other_sorts_that_were_searched": [{"sort": "exchange of its C₅H₅ with the face's N–H", "equation": "N–H* + RuCpEt(CO)₂ → N–RuEt(CO)₂* + CpH", "outcome": "The potential ranked it behind those above, so DFT didn't follow it."}], "rates": {"about": "Rates are by transition-state theory, from each named method's energies on r²SCAN+rVV10's structures, with a value for each temperature. The spread is the range of the methods' logarithms. rev-vdW-DF2 and optB88-vdW are close kin, so their agreement shows little. Gases are ideal, with their translation, rigid rotation, symmetry number and spin. Calculated vibrations are r²SCAN+rVV10's harmonic ones, of the whole molecule and of the surface's light atoms that it engages. A small imaginary one counts as real, and any under 50 cm⁻¹ is raised to that. Estimated vibrations come from a rule of ours, which turns a gas's rigid motions into soft vibrations and is fitted to calculated ones, so their prefactors are only typical ones. On 919 calculated states, most of them outside that fit, it misses the free energy's thermal part by 12% on average (about 13-fold in a rate at 280 °C), and by far more with bulky ligands, so it's shifted to match a like calculated state where there is one. Every site is taken to cover 0.2 nm², to match the calculated one, to ignore its neighbours and to trap each molecule that strikes it while it's empty. Desorption follows from that by detailed balance. “At once” marks a constant over kT/h, about 10¹³ s⁻¹, where this theory fails and no spread is given. A reaction's rate is how fast an unreacted site is converted for good, if that were its only reaction. A product can fall back until its by-product leaves, or until a further step uses it up, which is assumed to take a second. Only the time that a site spends unreacted is counted, so a rate can exceed that step's. The rate includes the wait for a molecule, so it can't exceed the collisions, and methods that all reach that limit may still differ on the barrier. Tunnelling, other conformers and a weakly bound molecule's free gliding are left out, so the spread isn't the whole error. These are single steps on an ideal face, and not rates of growth.", "celsius": [150, 250, 350, 450], "gas_pressure_Pa": 10, "log10_collisions_with_a_site_per_second": [4.2, 4.2, 4.1, 4.1], "the_whole_molecule": {"vibrations": "calculated", "entropy_of_adsorption_J_per_mol_K_at_250_C_and_1_bar": -187, "desorption": {"log10_prefactor_per_second_at_250_C": 17.7, "arrhenius_activation_energy_eV_at_250_C": {"r²SCAN+rVV10": 0.54, "optB88-vdW": 0.64, "HSE06-D3(BJ)": 0.54, "ωB97M-V": 0.6}, "log10_rate_constant_per_second": {"r²SCAN+rVV10": [11.2, 12.5, "at once", "at once"], "rev-vdW-DF2": [12.7, "at once", "at once", "at once"], "optB88-vdW": [10.1, 11.6, 12.6, "at once"], "HSE06-D3(BJ)": [11.2, 12.5, "at once", "at once"], "ωB97M-V": [10.5, 11.9, 12.8, "at once"], "spread": [2.6, null, null, null]}}, "log10_share_of_sites_taken_if_it_did_not_react": {"r²SCAN+rVV10": [-7.0, -8.3, -9.2, -9.8], "rev-vdW-DF2": [-8.5, -9.5, -10.2, -10.7], "optB88-vdW": [-5.9, -7.4, -8.4, -9.2], "HSE06-D3(BJ)": [-7.0, -8.3, -9.2, -9.8], "ωB97M-V": [-6.3, -7.8, -8.7, -9.4], "spread": [2.6, 2.1, 1.8, 1.5]}}, "reactions": [{"equation": "RuCpEt(CO)₂ → Ru(C₅H₅)Et(CO)* + CO", "vibrations": "calculated", "over_its_transition_state_from_the_bound_molecule": {"log10_prefactor_per_second_at_250_C": 13.8, "arrhenius_activation_energy_eV_at_250_C": {"r²SCAN+rVV10": 2.2, "rev-vdW-DF2": 2.16, "optB88-vdW": 2.05, "HSE06-D3(BJ)": 2.14, "ωB97M-V": 1.91}, "log10_rate_constant_per_second": {"r²SCAN+rVV10": [-12.4, -7.4, -4.0, -1.5], "rev-vdW-DF2": [-11.9, -7.0, -3.7, -1.2], "optB88-vdW": [-10.6, -5.9, -2.7, -0.4], "HSE06-D3(BJ)": [-11.6, -6.8, -3.5, -1.1], "ωB97M-V": [-8.9, -4.6, -1.6, 0.5], "spread": [3.5, 2.8, 2.4, 2.0]}}, "log10_reverse_rate_constant_per_second": {"r²SCAN+rVV10": [6.4, 7.5, 8.2, 8.8], "rev-vdW-DF2": [6.6, 7.7, 8.4, 8.9], "optB88-vdW": [6.6, 7.6, 8.3, 8.9], "HSE06-D3(BJ)": [5.5, 6.8, 7.6, 8.3], "ωB97M-V": [4.9, 6.3, 7.2, 7.9], "spread": [1.7, 1.4, 1.2, 1.0]}, "desorption_of_its_by_product": {"log10_prefactor_per_second_at_250_C": 13.5, "arrhenius_activation_energy_eV_at_250_C": {"r²SCAN+rVV10": 0.1, "rev-vdW-DF2": 0.09, "optB88-vdW": 0.16, "HSE06-D3(BJ)": 0.12, "ωB97M-V": 0.11}, "log10_rate_constant_per_second": {"r²SCAN+rVV10": [12.3, 12.6, 12.7, 12.8], "rev-vdW-DF2": [12.5, 12.7, 12.8, 12.9], "optB88-vdW": [11.6, 12.0, 12.2, 12.4], "HSE06-D3(BJ)": [12.1, 12.4, 12.6, 12.7], "ωB97M-V": [12.2, 12.5, 12.6, 12.7], "spread": [0.9, 0.7, 0.6, 0.5]}}, "log10_chance_that_a_colliding_molecule_reacts_before_it_leaves": {"r²SCAN+rVV10": [-23.6, -19.8, -17.3, -15.4], "rev-vdW-DF2": [-24.6, -20.7, -18.0, -16.0], "optB88-vdW": [-20.7, -17.5, -15.3, -13.7], "HSE06-D3(BJ)": [-22.9, -19.3, -16.8, -15.0], "ωB97M-V": [-19.4, -16.5, -14.5, -13.0], "spread": [5.2, 4.2, 3.5, 3.0]}, "log10_rate_per_site_per_second_if_it_were_the_only_reaction": {"r²SCAN+rVV10": [-19.4, -15.7, -13.1, -11.3], "rev-vdW-DF2": [-20.4, -16.5, -13.9, -11.9], "optB88-vdW": [-16.5, -13.4, -11.2, -9.6], "HSE06-D3(BJ)": [-18.7, -15.1, -12.7, -10.9], "ωB97M-V": [-15.2, -12.3, -10.3, -8.9], "spread": [5.2, 4.2, 3.6, 3.0]}}, {"equation": "N–H* + RuCpEt(CO)₂ → N–Ru(C₅H₅)(CO)₂* + C₂H₆", "vibrations": "calculated and estimated", "over_its_transition_state_from_the_bound_molecule": {"log10_prefactor_per_second_at_250_C": 13.8, "log10_rate_constant_per_second": {"r²SCAN+rVV10": [-19.5, -13.1, -8.8, -5.7], "rev-vdW-DF2": [-18.3, -12.2, -8.0, -5.0], "optB88-vdW": [-18.6, -12.4, -8.2, -5.2], "HSE06-D3(BJ)": [-20.4, -13.9, -9.4, -6.2], "ωB97M-V": [-20.6, -14.0, -9.6, -6.3], "spread": [2.3, 1.8, 1.6, 1.3]}}, "log10_rate_per_site_per_second_if_it_were_the_only_reaction": {"r²SCAN+rVV10": [-26.5, -21.5, -18.0, -15.5], "rev-vdW-DF2": [-26.8, -21.7, -18.2, -15.6], "optB88-vdW": [-24.6, -19.9, -16.7, -14.3], "HSE06-D3(BJ)": [-27.5, -22.2, -18.7, -16.0], "ωB97M-V": [-26.9, -21.8, -18.3, -15.7], "spread": [2.9, 2.3, 2.0, 1.7]}}]}, "notes_on_the_results": {"doubts": ["The slab is undoped, so the field of the crystal's spontaneous polarisation isn't screened by carriers. Its lowest empty level lies at its back, which narrows its gap and can take an adsorbate's electron."]}, "run_times": ["placing of the adsorbate's starts, by geometry alone: 5 s on 4 vCPUs (Intel Xeon).", "relaxations with a learned potential, and not DFT, 2 runs (166 atoms): 2 to 63 s each on one shared H100.", "anneals by molecular dynamics, and relaxations with a learned potential, and not DFT, 3 runs (158 to 166 atoms): 41 to 69 s each on one shared H100.", "search for poses with the learned potential PET-MAD-S 1.6.0 and D3 (166 atoms): 1,732 s on 16 vCPUs (AMD EPYC).", "r²SCAN+rVV10 relaxation, with the learned potential PET-MAD choosing the steps, 15 runs (144 to 166 atoms): 39 to 265 s each on 16 vCPUs (AMD EPYC, Intel Xeon).", "r²SCAN+rVV10 single point, with a search for lower electronic states, 23 runs (144 to 166 atoms): 53 to 248 s each on 16 vCPUs (AMD EPYC, Intel Xeon).", "r²SCAN+rVV10 relaxation of a molecule in the DFT code, with the learned potential PET-MAD choosing the steps, 3 runs (2 to 22 atoms): 47 to 73 s each on 8 vCPUs (AMD EPYC, Intel Xeon).", "r²SCAN+rVV10 single point of a molecule in the DFT code, with a search for lower electronic states, 3 runs (2 to 22 atoms): 33 to 77 s each on 8 vCPUs (AMD EPYC, Intel Xeon).", "search for the step's paths with the learned potential PET-MAD and D3(BJ), 3 runs (166 atoms): 4,267 to 5,431 s each on 32 vCPUs (AMD EPYC).", "first guesses at the step's saddles with the learned potential PET-MAD and D3(BJ), 3 runs (166 atoms): 483 to 665 s each on 16 vCPUs (AMD EPYC, Intel Xeon).", "searches for saddles and their ends with a learned potential, and not DFT, 9 runs (166 atoms): 21 to 871 s each on one shared H100.", "turning groups about their bonds, with no energies, 3 runs: 3 to 6 s each on 4 vCPUs (AMD EPYC).", "checks of the proposed structures with the learned potential PET-MAD and D3(BJ), 3 runs (166 atoms): 235 to 535 s each on 8 vCPUs (AMD EPYC).", "r²SCAN+rVV10 search for saddles and their ends in the DFT code, with the learned potential PET-MAD choosing the steps, 3 runs (166 atoms): 5,931 to 8,594 s each on 32 vCPUs (AMD EPYC, Intel Xeon).", "rev-vdW-DF2 single point of a molecule in the DFT code, with a search for lower electronic states, 3 runs (2 to 22 atoms): 41 to 69 s each on 8 vCPUs (AMD EPYC, Intel Xeon).", "optB88-vdW single point of a molecule in the DFT code, with a search for lower electronic states, 3 runs (2 to 22 atoms): 32 to 156 s each on 8 vCPUs (Intel Xeon).", "HSE06-D3(BJ) single point of a molecule in the DFT code, with a search for lower electronic states (22 atoms): 9 s on one H200.", "ωB97M-V single point of a molecule in the DFT code, with a search for lower electronic states (22 atoms): 16 s on one H200.", "HSE06-D3(BJ) single point of a molecule in the DFT code, with a search for lower electronic states, 2 runs (2 to 8 atoms): 47 to 57 s each on 8 vCPUs (Intel Xeon).", "ωB97M-V single point of a molecule in the DFT code, with a search for lower electronic states, 2 runs (2 to 8 atoms): 70 to 124 s each on 8 vCPUs (Intel Xeon).", "rev-vdW-DF2 single point, with a search for lower electronic states, 2 runs (144 to 166 atoms): 34 to 85 s each on 16 vCPUs (AMD EPYC, Intel Xeon).", "optB88-vdW single point, with a search for lower electronic states, 2 runs (144 to 166 atoms): 40 to 128 s each on 16 vCPUs (AMD EPYC, Intel Xeon).", "HSE06-D3(BJ) single point, with a search for lower electronic states (144 atoms): 11 s on one H200.", "ωB97M-V single point, with a search for lower electronic states (144 atoms): 24 s on one H200.", "rev-vdW-DF2 single points on 4 structures in the DFT code, with a search for lower electronic states, 2 runs (166 atoms): 202 to 267 s each on 16 vCPUs (AMD EPYC).", "optB88-vdW single points on 4 structures in the DFT code, with a search for lower electronic states, 2 runs (166 atoms): 525 to 707 s each on 16 vCPUs (Intel Xeon).", "HSE06-D3(BJ) single points on 4 structures in the DFT code, with a search for lower electronic states, 2 runs (166 atoms): 640 to 706 s each on 16 vCPUs (AMD EPYC).", "ωB97M-V single points on 4 structures in the DFT code, with a search for lower electronic states, 2 runs (166 atoms): 3,673 to 4,741 s each on 16 vCPUs (Intel Xeon).", "r²SCAN+rVV10 force constants by finite differences in the DFT code, 14 runs (144 to 166 atoms): 355 to 1,468 s each on 16 vCPUs (AMD EPYC, Intel Xeon).", "r²SCAN+rVV10 force constants by finite differences in the DFT code, 2 runs (2 to 22 atoms): 109 to 1,392 s each on 8 vCPUs (Intel Xeon).", "HSE06-D3(BJ) single point, with a search for lower electronic states (166 atoms): 200 s on 16 vCPUs (AMD EPYC).", "ωB97M-V single point, with a search for lower electronic states (166 atoms): 409 s on 16 vCPUs (AMD EPYC)."]}